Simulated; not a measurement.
{"formula": "Ga3AlN4", "space_group": "P-43m", "property": "point defect", "of": {"defect": "N on Ga's site"}, "method": {"name": "r²SCAN supercell at one k-point, searched from several starting structures in PBEsol, corrected for its size, and set against HSE06's band edges", "program": "VASP 6.6.1, with our DFT code for the band edges and the permittivity, and pydefect 0.10.1 for the correction", "known_error": "This sort of defect wasn't checked systematically, but donors' levels deeper than 0.1 eV were 0.4 eV from measured ones on average, and anion vacancies' 0.6 eV; formation energies were 0.5 eV off for Schottky and Frenkel pairs, nearly all in halides, and a like calculation of neutral oxygen vacancies was 0.8 eV off."}, "notes": ["N₂ is taken as no richer than at 1000 K and 1 bar, and all else is at 0 K.", "The remaining notes are on the crystal's structure and ground state.", "The gap in r²SCAN is typically 20 to 30% too narrow, by our tests."], "caution": "Some of these results are doubtful; see the notes after them.", "values": {"host_band_gap_eV": 3.63, "stable_charges": [2, 1, 0, -1], "transition_levels": [{"charges": "+2/+1", "above_valence_band_eV": 0.88, "below_conduction_band_eV": 2.75}, {"charges": "+1/0", "above_valence_band_eV": 2.16, "below_conduction_band_eV": 1.47}, {"charges": "0/-1", "above_valence_band_eV": 2.29, "below_conduction_band_eV": 1.34}], "formation_energy_with_fermi_level_at_valence_band_top_eV": {"+2": 6.28, "+1": 7.16, "0": 9.32, "-1": 11.6, "-2": 15.52}, "formation_energy_with_fermi_level_in_mid_gap_eV": 8.97, "growth_for_these_energies": {"favours_the_defect": "most", "chemical_potentials_from_elements_at_0_K_eV": {"N": -1.03, "Ga": -0.28}, "in_equilibrium_with": ["the phases into which the crystal would decompose, in its place", "N₂ gas at 1000 K and 1 bar", "solid AlN from the Materials Project"]}, "opposite_growth": {"chemical_potentials_from_elements_at_0_K_eV": {"N": -1.31, "Ga": 0.0}, "in_equilibrium_with": ["the phases into which the crystal would decompose, in its place", "elemental Ga", "solid AlN from the Materials Project"], "adds_to_formation_energy_eV": 0.55}, "unpaired_electrons": {"+2": 0, "+1": 1, "0": 0, "-1": 1}, "capture_of_a_carrier": {"charge_before": 0, "captures": "hole", "zero_phonon_line_eV": 2.16, "relaxation_energy_eV": 1.2, "mean_phonon_energy_meV": 31, "huang_rhys_factor": 38.3, "classical_barrier_to_nonradiative_capture_eV": 0.19, "emission_peak_if_radiative_eV": 0.96, "emission_width_at_300_K_eV": 0.62}}, "structure": {"cell": {"a": 4.466}, "sites": [["Ga", "3c", 0, 0.5, 0.5], ["Al", "1a", 0, 0, 0], ["N", "4e", 0.2447, 0.2447, 0.2447]], "relaxed_in": "r²SCAN", "starting_structure": "a calculated one from the Open Quantum Materials Database"}, "ground_state": {"method": "r²SCAN", "program": "our DFT code", "energy_above_hull_meV_per_atom": 12, "magnetic_order": "none"}, "notes_on_the_results": {"notes": ["Charges from +2 to −2 were calculated, in a supercell of 72 atoms whose images lie 10.0 Å apart. There, at one mean-value k-point, away from Γ, VASP relaxed 16 defect structures with PBEsol, and then, with r²SCAN, the best at each charge that the defect held. A relaxation stops, often at its first step in the second functional, once it is predicted to gain under 4 meV more in the first or 8 meV in the second, and that gain is counted. One that runs out of steps may have up to 50 meV left. The size correction (after Kumagai and Oba) uses a static permittivity of 9.4.", "Aligned by the mean electrostatic potential, HSE06's valence-band top lies 0.59 eV below r²SCAN's, and its conduction-band bottom 0.24 eV above r²SCAN's, whose gap is 2.80 eV with the supercell's settings. Unless it is said below, a deep level stays put while those edges move, so its depth changes by that edge's shift.", "At a charge of +2, it has 4 N at 1.53 to 1.57 Å, where Ga had 4 N at 1.95 Å. At a charge of +1, with one unpaired electron and 79% of the atoms' spin on two N, it has 3 N at 1.49 Å, where Ga had 4 N at 1.95 Å (of which 1 N is now 2.40 Å away), and lies 0.3 Å off the site. At a charge of 0, it has 3 N at 1.53 to 1.56 Å, where Ga had 4 N at 1.95 Å (of which 1 N is now 2.99 Å away), and lies 0.9 Å off the site. At a charge of −1, with one unpaired electron and 61% of the atoms' spin on one N, it has 2 N at 1.48 Å, where Ga had 4 N at 1.95 Å (of which 2 N are now 2.43 to 3.05 Å away), and lies 1.0 Å off the site.", "At a charge of −2 it or the atoms near it can rearrange, but the best such structure that was found misses being stable by 0.29 eV where it comes nearest: it has 2 N at 1.55 Å, where Ga had 4 N at 1.95 Å (of which 2 N are now 2.56 to 3.03 Å away), and lies 1.0 Å off the site.", "These energies put the crystal 12 meV per atom above its competing phases of other formulas, which is within the functional's error, so it is taken as level with them, which narrows the chemical potentials' range or fixes them.", "At a charge of 0 the defect can capture a hole from the valence-band top, which frees 2.16 eV. The atoms then move, by 5.9 amu^½ Å in mass-weighted distance, and give 1.20 eV to phonons, so the emission peaks at 0.96 eV. Of that relaxation, 0.16 eV is the correction for the cell's size, mostly for the ions' polarisation beyond it. The motion and its forces are only those within the cell. By the forces that set off that motion, the phonons' mean energy is 31 meV, and so the Huang–Rhys factor is 38. That makes the band 0.46 eV wide at half its height in the cold, and 0.62 eV at 300 K. The two states' parabolas cross 0.19 eV up, which is the classical barrier to capture without light. Any error in HSE06's gap passes into these energies. Stiff modes rule the phonons' mean energy, so the Huang–Rhys factor is a lower bound. In our tests in GaN, this method's emission peaks were 0.15 to 0.9 eV too low.", "The charge 0 is stable by only 0.06 eV, which is within this method's error, so it may not be stable at all. Only the nearest neighbours are listed, so longer bonds may be left out. HSE06 often makes so wide a gap too narrow, by a few tenths of an eV or, in the widest, by over 2 eV, so levels may lie further from one edge or both than is given, and one just inside the true gap may be missed. The edges' error also passes into the formation energies of charged states, and of those with a shallow or localised carrier.", "The remaining notes are on the crystal's structure and ground state.", "Another structure of this formula, one from the Materials Project in space group Pm, lies 8 meV per atom below the crystal."]}, "run_times": {"this_property": ["Our DFT code, r²SCAN single point (8 atoms, 5×5×5 k-mesh): 5 s on 4 vCPUs (AMD EPYC).", "Our DFT code, HSE06 single point (8 atoms, 5×5×5 k-mesh): 6 s on 16 vCPUs (AMD EPYC).", "Our DFT code, r²SCAN single point with band energies (8 atoms, 256 k-points, bands at 4 k-points): 6 s on 4 vCPUs (AMD EPYC).", "Our DFT code, r²SCAN DFPT Γ-point phonons, permittivity and Born charges with their ground state (8 atoms, 256 k-points, further k-points of its own for the field's response): 11 s on 16 vCPUs (AMD EPYC).", "pydefect, finite-size charge corrections, 18 runs: 2 to 3 s each on 4 vCPUs (AMD EPYC), summing to 38 s.", "Its runs, timed or not, include those on the perfect crystal, and any on an element, but not those behind its hull of competing phases."]}}